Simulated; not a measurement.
{"formula": "SrIrZnSn", "space_group": "R3m", "property": "optical response and colour of a metal", "method": {"name": "r²SCAN", "program": "dft", "known_error": "In our tests on 21 metals, its reflectance near 633 nm missed the measured one by 4 percentage points in the median, but by 19 to 28 in copper, TiN and AuAl₂, and in an earlier test by 38 in VN."}, "notes": ["The spectrum is that of independent particles, without local fields or spin–orbit coupling. The free electrons' damping isn't calculated, but taken as 0.1 eV. The transitions between bands are smeared by 0.1 eV, and their lifetimes, which would smooth peaks and dips, are left out.", "A reflectance is a flat surface's at normal incidence, and the colour is that of its mirror reflection in daylight. They and ε are means over polarisations. The film is free-standing and has that mean ε, and the sunlight is AM1.5G. The sphere is far smaller than the wavelength, and a value for a range is a mean over photon energy.", "The lowest plasmon is taken as the first energy at which ε₁ rises through zero with an ε₂ under 2, or under 5 if that zero is sharp. The strongest peak of energy loss can lie far higher. Over 8 eV ε₁ often grazes zero, so the plasmon can be many eV wide, and another zero could have counted. Its energy hasn't been tested against measurement."], "structure": {"cell": {"a": 4.437, "c": 16.996}, "sites": [["Sr", "3a", 0, 0, 0], ["Ir", "3a", 0, 0, 0.1928], ["Zn", "3a", 0, 0, 0.5432], ["Sn", "3a", 0, 0, 0.8043]], "relaxed_in": "r²SCAN", "starting_structure": "a calculated one from the Alexandria database"}, "values": {"unscreened_plasma_energy_of_free_electrons_eV": 3.78, "least_unscreened_plasma_energy_over_polarisations_eV": 1.92, "polarisation_of_plasmon_and_onset": "across c", "lowest_plasmon_eV": 12.28, "interband_onset_eV": null, "reflectance_percent": {"450 nm": 54, "550 nm": 53, "633 nm": 59, "650 nm": 60}, "permittivity_at_633_nm": {"ε1": -8.6, "ε2": 11}, "interband_ε2": {"0.5 eV": 5.6, "0.75 eV": 18, "1 eV": 53, "1.25 eV": 44, "1.5 eV": 26, "2 eV": 10, "3 eV": 4.9, "5 eV": 5.7}, "plasmonic_quality_−ε1/ε2_at_633_nm": 0.77, "colour_CIELAB": {"L*": 79, "a*": 3, "b*": 2, "C*": 4}, "sunlight_absorbed_by_an_opaque_piece_percent": 42, "daylight_through_a_10_nm_film_percent": 40, "width_of_hyperbolic_range_eV": 0.07, "absorption_of_a_small_sphere_in_water_um2_per_um3": {"400 to 700 nm": 27, "700 to 1350 nm": 4.8}, "mean_interband_ε2_from_800_to_2500_nm": 33}, "ground_state": {"method": "r²SCAN", "program": "dft", "energy_above_hull_meV_per_atom": 78, "magnetic_order": "none"}, "notes_on_the_results": {"notes": ["The free electrons' plasma energy is 3.78 eV (4.4 across c and 1.9 along c). The plasmon is given for light polarised across c, where the crystal conducts best. That polarisation's ε₁ first rises through zero at 0.62 eV, but with an ε₂ of 16 that is too damped to count as a plasmon. The lowest zero that is sharp, or has little loss, is the plasmon at 12.28 eV.", "Up to 8 eV, the mean ε₂ of the transitions between bands has local peaks of 52 at 1.1 eV, 5.9 at 4.3 eV, 6.3 at 5.1 eV and 6.5 at 6.3 eV. For light polarised across c, the ε₂ of the transitions between bands is already over 1 at 0.3 eV, the lowest energy that is looked at, so no onset is given. A clear window, in which it stays under 1 just above the plasmon, is looked for only where the plasmon lies under 5 eV.", "At 633 nm, by axis, ε is −14 + 13i across c and 2.7 + 7.6i along c. Depending on the polarisation, it reflects 73% across c and 32% along c, a contrast of 41 points.", "Between 0.5 and 5 eV, a small sphere of it in water absorbs with its most prominent peak at 2.99 eV, where its cross-section for each volume is 57 μm² per μm³ and ε is −3.4 + 4.6i for the polarisation that absorbs most. The sphere's plasmon needs ε₁ near −3.5 and a small ε₂.", "From 0.47 eV to 0.54 eV the crystal is hyperbolic: ε₁ is negative for one polarisation and positive for another, and in both larger in size than ε₂. The loss matters least at 0.50 eV, where ε is −32 + 21i across c and 10 + 6.9i along c. Its lower end is set by the positive ε₁, and just beyond it ε is 7.1 + 7.5i along c. Its upper end is set by the negative ε₁, and just beyond it ε is −17 + 18i across c."]}, "run_times": {"this_property": ["r²SCAN single point with independent-particle optics (4 atoms, 675 k-points, 65 bands, k·p interpolation between the k-points): 45 s on 4 vCPUs (AMD EPYC)."]}}